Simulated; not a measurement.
{"film": "amorphous In–Ga oxide (In:Ga = 1:1)", "defect": "one added H", "series": "Added H atoms in amorphous In–Ga oxide (In:Ga = 1:1), from site to site", "method": "Plane-wave PAW DFT in our DFT code, at the one k-point (¼, ¼, ¼) and at the film's own fixed lattice. r²SCAN found the structures, with the middle of a smooth cutoff at 330 eV in the searches and then at 540 eV. HSE06, DD-PBE0 and HISS are single points at those structures, at 510 eV. DD-PBE0 has 1/ε∞ = 0.275 of exact exchange, by the film's calculated ε∞, and HISS is a double range-separated hybrid. An even number of electrons was relaxed without spin, and then tested for a lower magnetic state in r²SCAN, but in the hybrids only at saddles with a narrow gap. \"HSE06, relaxed\" is no single point, but has each structure converged again in HSE06. At each charge DFT relaxed starting structures about the site, and for a full shell that stayed there a learned potential proposed more. The lowest form at the site was taken, which needn't be the lowest in the cell. Where hops were searched, it then settled, step by step, into any lower minimum that it reaches with its electrons kept, either over less than 0.2 eV or, if that minimum is no hop away, by a way no higher than its lowest hop. Values are for the settled form unless they say otherwise. H was searched throughout one sphere, of radius 3.5 Å about an O, so its forms lie at different places. At +1 it's a hydroxyl. At −1 it was searched as H⁻ on metal, and separately as a hydroxyl beside two electrons that metals trap within 4.2 Å of the H, and a level takes the lower of those in each method unless it says otherwise. That second search mostly began by drawing two metals together as the O between them made way. It had no learned potential, hops or settling, so how fast its form arises is unknown, and charge 0 wasn't started from it. A hop moves an O or H by over 1.5 Å to another site, or changes what an H is bonded to. It keeps any trapped electrons at every minimum and saddle on its way, and in r²SCAN has a barrier back of at least 0.15 eV. Its barrier is r²SCAN's highest saddle over the start, with no zero-point energy or correction for images. Where it has several, those within 0.1 eV of that one were tested too, and some lower ones, as where its prefactor is large. Its rate adds the waiting time over any of them that lengthens the wait by a quarter or more in some method. An untested one may still be the slowest. A rate is along that one way, and counts no time in any minimum but the start. A hop's end may fall further. A single hop may be undone, so these aren't the activation energies of diffusion. Climbing-image nudged elastic bands (NEBs) ran towards the likeliest neighbouring minima. A saddle was sought at each hump, and any that converged was relaxed down both sides, until saddles, or NEBs with no hump, joined the two ends, or a few rounds had run. The lowest hops found are given, with each sort of end in turn. Rates are from harmonic transition-state theory with quantum modes and no thermal expansion, times Skodje and Truhlar's tunnelling factor for a parabolic barrier. A prefactor is one saddle's rate divided by exp(−barrier/kT), so it includes the zero-point energy, which the barrier leaves out. Every method's rate has r²SCAN's prefactor, in which any other mode within 15 cm⁻¹ of zero counts as 15. The modes are the whole cell's, at the lower cutoff. Structures and charges are r²SCAN's. In, Ga and Zn count as bonded to O within 2.65, 2.35 and 2.5 Å, and to H within 2.45, 2.2 and 2.25. A bond to O is broken or made if it passes that by 0.15 Å on both sides. Coordinates are in Å from the O, the vacant site, the H or the middle of two H.", "film's_making": "The film is modelled by 8 cubic, periodic and stoichiometric cells of 180 atoms, with no surface and no hydrogen of their own. A learned potential cooled each from a melt, at 10 K/ps from 1,900 to 700 K, at no pressure. r²SCAN relaxed the cells to zero pressure, though a cube keeps a shear stress of about 1 GPa, and aged them: it put a vacancy (neutral, and +2) or a proton at each O, or a hydride beside each metal atom, relaxed, undid that and relaxed again, and kept any form that was over 0.04 eV lower with no O–O or metal–metal bond. A wider search can still find lower ones. A sputtered or ALD film isn't made so, and its structure may differ.", "known_errors": "At 34 sites r²SCAN's search was repeated with twice the effort and another seed. Of their 50 lowest barriers, 37 stayed within 0.05 eV. The rest moved by a median of 24%, and three several-fold, mostly as the defect began in another form. At the full cutoff and with opposite finite differences, 12 hops' r²SCAN prefactors moved by 0.08 of a decade (root mean square; 20%), but the harmonic approximation itself wasn't tested. Converged again in cells eight times as large, in r²SCAN at the lower cutoff, 61 barriers moved by 0.10 eV (root mean square; 12% of their mean), and most where the defect rearranges the film widely. Nine more had saddles whose filled level lay over r²SCAN's conduction edge or within 0.3 eV of it, and at least four of those ionised. Even with their electrons kept at the defect, the nine fell by 25% on average (17% in HSE06 at those structures), and two by over 75%. At the same structures, 31 r²SCAN barriers differed in VASP by 0.05 eV (root mean square; 6%). Against the RPA at the same structures, 36 barriers of defects with H were on average 12% lower in r²SCAN, and 7 to 8% in HSE06 and DD-PBE0, while HISS's scattered by 12%. For 24 of bare vacancies, the root mean square difference was 5% in HSE06 and DD-PBE0, 10% in r²SCAN and 14% in HISS. ", "lab_check": "We found no measurement of single hops in a film, or of H⁻'s, so only H⁺'s long-range diffusion was tested. For H⁺ in crystalline In₂O₃, HSE06's diffusivity at 450 °C was 6 times the measured one, within our bar of 30 times, but its activation energy was 44% (0.21 eV) too high, which misses our bar of 25%. In amorphous InGaZnO₄, HSE06's diffusivity (a geometric mean of eight cells) was off from four measured ones by a factor of 12 (from the logarithms' root mean square), within the bar of 30, being about 12 times too low at 100 °C and 19 times too high at 400. Its activation energy was 54% (0.44 eV) over the slope through those four, which misses the bar of 25%, and the other methods' were 46 to 68% over. The search was widened after the first comparison, in which HSE06 had a factor of 14 and 61%. The four are from one study, by way of a later paper's figure, of films rich in H whose ratio we took to be 1:1:1, and don't lie on one line: deuterium's slope up to 200 °C is 0.89 eV, and H's from 300 °C is 1.29. In crystalline ZnO, where we set no bar as measured slopes disagree, HSE06's diffusivity at 300 °C was about 85 times two measured ones, which traps may lower. Models of films' anneals and transistors' drift that were built on like calculations have missed their tests against measurements.", "cell": {"atoms": "In36 Ga36 O108", "side_Å": 13.21, "film's_density_g/cm³": 6.02}, "site": "cell 5, site 122, an O that was chosen at random, apart from its cell's others", "charges": [{"charge": "+1", "start": {"hydrogen_is": "a hydroxyl", "hydrogen": [{"nearest_O_Å": 0.975, "next_O_Å": 2.02, "between_those_O_Å": 2.89, "nearest_O's_metals": "Ga at 2.10 Å (5 O), In at 2.19 Å (6 O), In at 2.28 Å (6 O)", "Bader_charge_e": 0.6}]}, "search": "16 relaxations at neighbouring places, 42 NEBs and 44 saddles", "hops": [{"hop": "the proton moves to another O", "saddles_on_the_way": 1, "H_moves_Å": [1.71], "film's_change": {"furthest_move": "O by 0.35 Å"}, "saddle": {"its_unstable_mode_moves_most": "H", "hydrogen": [{"nearest_O_Å": 1.195, "next_O_Å": 1.23, "between_those_O_Å": 2.37, "nearest_O's_metals": "In at 2.07 Å (5 O), In at 2.21 Å (6 O), In at 2.25 Å (6 O)", "Bader_charge_e": 0.62}], "atoms_within_3.5_Å_of_the_moving_H_xyz": "H 0.00 0.00 0.00; O 0.41 0.63 -0.93; O -0.86 -0.35 0.81; In -1.72 1.20 -0.46; O 1.97 -1.39 -0.02; Ga -1.68 -1.86 -0.13; In 2.46 0.70 -0.11; O 1.76 1.20 1.76; O -2.55 -0.63 -1.30; O -0.98 2.75 0.77; In 0.23 0.70 -2.99; Ga 0.47 2.55 1.87; Ga 1.92 -1.98 -1.72; O -0.44 -3.19 0.72; In -1.70 0.16 2.84; In 1.49 -2.71 1.56", "imaginary_wavenumber_cm⁻¹": 920}, "end": {"hydrogen_is": "a hydroxyl", "hydrogen": [{"nearest_O_Å": 0.98, "next_O_Å": 1.87, "between_those_O_Å": 2.61, "nearest_O's_metals": "In at 2.10 Å (5 O), In at 2.23 Å (6 O), In at 2.32 Å (6 O)", "Bader_charge_e": 0.61}]}, "end_over_the_start_eV": {"r²SCAN": 0.31, "HSE06": 0.35, "DD-PBE0": 0.37, "HISS": 0.46, "HSE06, relaxed": 0.35}, "barrier_eV": {"r²SCAN": 0.49, "HSE06": 0.56, "DD-PBE0": 0.59, "HISS": 0.74, "HSE06, relaxed": 0.57}, "barrier's_range_across_methods": {"eV": 0.25, "percent_of_their_mean": 42}, "zero-point_change_eV": -0.16, "rates": {"100 °C": {"prefactor_THz": 500.0, "log10_of_the_rate_per_second": {"r²SCAN": 8.1, "HSE06": 7.1, "DD-PBE0": 6.7, "HISS": 4.7, "HSE06, relaxed": 7.0}, "range_in_decades": 3.3, "H's_rate_over_D's": 3.0}, "250 °C": {"prefactor_THz": 150.0, "log10_of_the_rate_per_second": {"r²SCAN": 9.4, "HSE06": 8.8, "DD-PBE0": 8.5, "HISS": 7.1, "HSE06, relaxed": 8.7}, "range_in_decades": 2.4, "H's_rate_over_D's": 2.4}, "400 °C": {"prefactor_THz": 81.0, "log10_of_the_rate_per_second": {"r²SCAN": 10.2, "HSE06": 9.7, "DD-PBE0": 9.5, "HISS": 8.4, "HSE06, relaxed": 9.7}, "range_in_decades": 1.8, "H's_rate_over_D's": 2.1}}}, {"hop": "the proton moves to another O", "saddles_on_the_way": 2, "H_moves_Å": [4.21], "film's_change": {"furthest_move": "In by 0.41 Å"}, "saddle": {"its_unstable_mode_moves_most": "H", "hydrogen": [{"nearest_O_Å": 1.091, "next_O_Å": 1.44, "between_those_O_Å": 2.52, "nearest_O's_metals": "Ga at 1.94 Å (5 O), Ga at 2.07 Å (5 O), In at 2.16 Å (5 O)", "Bader_charge_e": 0.62}], "atoms_within_3.5_Å_of_the_moving_H_xyz": "H 0.00 0.00 0.00; O 0.28 -0.64 -0.84; O -0.37 0.65 1.22; Ga -1.51 -1.05 -1.46; In 1.50 -1.86 0.46; In 1.84 1.52 0.78; O -2.62 -0.37 -0.12; Ga -0.73 -0.50 2.67; O 2.38 0.95 -1.18; Ga -2.37 1.17 1.06; O 2.53 -0.34 1.32; Ga 1.82 -0.53 -2.22; O 0.26 -1.95 2.23; O -1.40 -2.65 -0.44; O 0.54 3.09 0.44; O -1.89 0.59 -2.73; O -2.25 2.50 -0.44", "imaginary_wavenumber_cm⁻¹": 205}, "end": {"hydrogen_is": "a hydroxyl", "hydrogen": [{"nearest_O_Å": 0.979, "next_O_Å": 1.85, "between_those_O_Å": 2.83, "nearest_O's_metals": "Ga at 1.92 Å (4 O), Ga at 2.07 Å (6 O)", "Bader_charge_e": 0.6}]}, "end_over_the_start_eV": {"r²SCAN": 0.56, "HSE06": 0.54, "DD-PBE0": 0.55, "HISS": 0.56, "HSE06, relaxed": 0.55}, "barrier_eV": {"r²SCAN": 1.09, "HSE06": 1.13, "DD-PBE0": 1.15, "HISS": 1.22, "HSE06, relaxed": 1.14}, "barrier's_range_across_methods": {"eV": 0.12, "percent_of_their_mean": 11}, "zero-point_change_eV": -0.1, "rates": {"100 °C": {"prefactor_THz": 110.0, "log10_of_the_rate_per_second": {"r²SCAN": -0.7, "HSE06": -1.2, "DD-PBE0": -1.4, "HISS": -2.4, "HSE06, relaxed": -1.3}, "range_in_decades": 1.7, "H's_rate_over_D's": 2.2}, "250 °C": {"prefactor_THz": 52.0, "log10_of_the_rate_per_second": {"r²SCAN": 3.2, "HSE06": 2.9, "DD-PBE0": 2.7, "HISS": 2.0, "HSE06, relaxed": 2.8}, "range_in_decades": 1.2, "H's_rate_over_D's": 1.8}, "400 °C": {"prefactor_THz": 34.0, "log10_of_the_rate_per_second": {"r²SCAN": 5.3, "HSE06": 5.1, "DD-PBE0": 4.9, "HISS": 4.4, "HSE06, relaxed": 5.0}, "range_in_decades": 0.9, "H's_rate_over_D's": 1.6}}}, {"hop": "the proton moves to another O", "saddles_on_the_way": 1, "H_moves_Å": [2.31], "film's_change": {"furthest_move": "O by 0.34 Å"}, "saddle": {"its_unstable_mode_moves_most": "H", "hydrogen": [{"nearest_O_Å": 1.155, "next_O_Å": 1.32, "between_those_O_Å": 2.4, "nearest_O's_metals": "In at 2.15 Å (5 O), In at 2.17 Å (6 O), In at 2.17 Å (6 O)", "Bader_charge_e": 0.6}], "atoms_within_3.5_Å_of_the_moving_H_xyz": "H 0.00 0.00 0.00; O -0.28 -0.42 1.04; O -0.24 0.80 -1.03; In -1.21 1.53 0.86; O 0.41 -1.96 -1.52; Ga -0.87 -0.68 -2.28; In -1.78 -1.84 0.45; O -2.33 -0.70 -1.11; In 2.35 -1.55 -0.70; In 0.69 -0.96 2.90; O 0.52 2.79 1.33; O 2.11 0.43 2.46; Ga 2.73 1.51 1.13; O 2.14 -2.20 1.40; O 2.44 2.39 -0.41", "imaginary_wavenumber_cm⁻¹": 951}, "end": {"hydrogen_is": "a hydroxyl", "hydrogen": [{"nearest_O_Å": 0.97, "next_O_Å": 2.22, "between_those_O_Å": 2.75, "nearest_O's_metals": "In at 2.19 Å (6 O), In at 2.20 Å (6 O), In at 2.21 Å (5 O)", "Bader_charge_e": 0.58}]}, "end_over_the_start_eV": {"r²SCAN": 0.86, "HSE06": 0.93, "DD-PBE0": 0.95, "HISS": 1.04, "HSE06, relaxed": 0.93}, "barrier_eV": {"r²SCAN": 1.12, "HSE06": 1.18, "DD-PBE0": 1.2, "HISS": 1.31, "HSE06, relaxed": 1.18}, "barrier's_range_across_methods": {"eV": 0.19, "percent_of_their_mean": 16}, "zero-point_change_eV": -0.14, "rates": {"100 °C": {"prefactor_THz": 640.0, "log10_of_the_rate_per_second": {"r²SCAN": -0.3, "HSE06": -1.1, "DD-PBE0": -1.4, "HISS": -2.9, "HSE06, relaxed": -1.1}, "range_in_decades": 2.6, "H's_rate_over_D's": 4.6}, "250 °C": {"prefactor_THz": 170.0, "log10_of_the_rate_per_second": {"r²SCAN": 3.4, "HSE06": 2.9, "DD-PBE0": 2.6, "HISS": 1.6, "HSE06, relaxed": 2.9}, "range_in_decades": 1.8, "H's_rate_over_D's": 3.0}, "400 °C": {"prefactor_THz": 86.0, "log10_of_the_rate_per_second": {"r²SCAN": 5.5, "HSE06": 5.1, "DD-PBE0": 4.9, "HISS": 4.1, "HSE06, relaxed": 5.1}, "range_in_decades": 1.4, "H's_rate_over_D's": 2.4}}}]}, {"charge": "−1", "start": {"hydrogen_is": "H on metal", "hydrogen": [{"nearest_O_Å": 2.28, "its_metals": "Ga at 1.55 Å (4 O), Ga at 1.73 Å (5 O)", "Bader_charge_e": -0.44}]}, "search": "22 relaxations at neighbouring places, 12 NEBs and 18 saddles", "ionising": "It can give electrons to the conduction band, as it becomes a hydroxyl. In r²SCAN the lowest such way found has its top 1.08 eV over the start. That is only an upper bound, and has no rate, since the band lies well over its true edge at this k-point.", "hops": [{"hop": "H moves among the metals", "saddles_on_the_way": 2, "H_moves_Å": [3.98], "film's_change": {"furthest_move": "Ga by 0.95 Å", "move_over_0.5_Å": "1 Ga and 1 O", "bonds_made": "2 Ga–O"}, "saddle": {"its_unstable_mode_moves_most": "H", "hydrogen": [{"nearest_O_Å": 2.243, "its_metals": "Ga at 1.90 Å (4 O), In at 2.00 Å (5 O)", "Bader_charge_e": -0.5}], "atoms_within_3.5_Å_of_the_moving_H_xyz": "H 0.00 0.00 0.00; Ga -0.07 -1.71 0.83; In 1.89 0.04 -0.66; O -1.89 -0.97 0.71; O 1.21 -1.97 -0.51; O 1.33 2.04 -0.09; Ga -2.04 -0.66 -1.17; Ga -0.28 2.73 0.52; O 1.03 0.74 -2.53; O 0.73 -1.26 2.47; O -2.01 1.96 0.79; O -0.14 1.34 2.59; Ga -1.85 0.70 2.15; O -1.68 0.73 -2.39; Ga -0.23 2.02 -2.40; O -1.39 -2.36 -1.70", "imaginary_wavenumber_cm⁻¹": 226}, "end": {"hydrogen_is": "H on metal", "hydrogen": [{"nearest_O_Å": 2.357, "its_metals": "Ga at 1.58 Å (4 O)", "Bader_charge_e": -0.43}]}, "end_over_the_start_eV": {"r²SCAN": 0.4, "HSE06": 0.36, "DD-PBE0": 0.35, "HISS": 0.32, "HSE06, relaxed": 0.34}, "barrier_eV": {"r²SCAN": 1.04, "HSE06": 1.0, "DD-PBE0": 1.0, "HISS": 1.06, "HSE06, relaxed": 1.01}, "barrier's_range_across_methods": {"eV": 0.07, "percent_of_their_mean": 7}, "zero-point_change_eV": -0.07, "rates": {"100 °C": {"prefactor_THz": 330.0, "log10_of_the_rate_per_second": {"r²SCAN": 0.4, "HSE06": 1.1, "DD-PBE0": 1.0, "HISS": 0.1, "HSE06, relaxed": 0.9}, "range_in_decades": 0.9, "H's_rate_over_D's": 2.0}, "250 °C": {"prefactor_THz": 220.0, "log10_of_the_rate_per_second": {"r²SCAN": 4.3, "HSE06": 4.7, "DD-PBE0": 4.7, "HISS": 4.1, "HSE06, relaxed": 4.6}, "range_in_decades": 0.7, "H's_rate_over_D's": 1.6}, "400 °C": {"prefactor_THz": 170.0, "log10_of_the_rate_per_second": {"r²SCAN": 6.4, "HSE06": 6.8, "DD-PBE0": 6.7, "HISS": 6.3, "HSE06, relaxed": 6.7}, "range_in_decades": 0.5, "H's_rate_over_D's": 1.5}}}]}], "note_on_the_runs": "A run of rough relaxations has up to four, with the time of all and the steps of the longest.", "run_times": ["rough r²SCAN relaxations of a search, in our DFT code, 10 runs (181 atoms): 163 to 719 s each on 8 vCPUs (AMD EPYC).", "rough r²SCAN bands, with their saddles and descents, in our DFT code, 54 runs (181 atoms): 114 to 3,435 s each on 8 vCPUs (AMD EPYC, Intel Xeon).", "r²SCAN saddle search and single point, in our DFT code, 5 runs (181 atoms): 363 to 1,296 s each on 8 vCPUs (AMD EPYC).", "single points in HSE06, DD-PBE0, HISS, with the search for lower states, in our DFT code, 7 runs (181 atoms): 38 to 51 s each on one H200.", "HSE06 saddle search and single point, in our DFT code, 4 runs (181 atoms): 29 to 30 s each on one H200.", "r²SCAN relaxation and single point, in our DFT code, 4 runs (181 atoms): 232 to 473 s each on 8 vCPUs (AMD EPYC).", "single points in HSE06, DD-PBE0, HISS, with the search for lower states, in our DFT code (181 atoms): 48 s on one H100.", "HSE06 relaxation and single point, in our DFT code, 4 runs (181 atoms): 21 to 27 s each on one H200.", "the whole cell's rough r²SCAN force constants, by finite differences, in our DFT code, 6 runs (181 atoms): 175 to 191 s each on one H200."]}